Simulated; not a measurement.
{"series": "Loss of OMe from MMe2(OMe)2 as a radical, in the gas", "what_changes": "the central atom, M", "about": "These values are gathered from the members' own records, and the series may have further members that aren't given here. A pair of members is compared in the methods that have both. The methods disagree on it if two put it in opposite orders, each by more than any stated margin, and it's otherwise too close to tell if one is within that margin. Signs are counted likewise. A percentage is null where the mean size is within the margin. Agreement between methods doesn't show that they're right.", "quantities": [{"quantity": "the reaction's enthalpy at 298 K, in kJ/mol", "methods_and_checks": ["Single points, in Gaussian bases, on PBE0-D3(BJ) structures, with shared vibrational and spin–orbit terms. CCSD(T) is in a triple-zeta basis, with MP2's correction to quadruple zeta. A member may never have been made. The check that follows covers only the members that are marked as within it. On 36 measured main-group bond enthalpies (nearly all to H, halogens or alkyls, and none of them to Ga or In), ωB97M-V is off by a mean of 10 kJ/mol (3.1%), and passes the marks that were set beforehand."], "members": [{"member": "SiMe2(OMe)2", "ωB97M-V": 506.5, "PBE0-D3(BJ)": 472.9, "r²SCAN-D4": 469.4, "ωB97M(2)": 508.0, "CCSD(T)": 510.4}, {"member": "GeMe2(OMe)2", "ωB97M-V": 388.1, "PBE0-D3(BJ)": 370.9, "r²SCAN-D4": 365.1, "ωB97M(2)": 400.8, "CCSD(T)": 405.2}, {"member": "SnMe2(OMe)2", "ωB97M-V": 332.8, "PBE0-D3(BJ)": 315.1, "r²SCAN-D4": 308.6, "ωB97M(2)": 343.5, "CCSD(T)": 346.7}], "agreement": {"margin": 4.0, "all methods": {"on_each_member's_sign": {"agree": 3, "disagree": 0}, "on_each_pair's_order": {"agree": 3, "disagree": 0}}, "PBE0-D3(BJ) against ωB97M-V": {"on_each_member's_sign": {"agree": 3, "disagree": 0}, "on_each_pair's_order": {"agree": 3, "disagree": 0}, "mean_difference": -22.8, "mean_absolute_difference_as_percent_of_the_mean_size": 5.6, "mean_absolute_difference_in_changes_between_members_as_percent_of_their_mean_size": 9.4}, "r²SCAN-D4 against ωB97M-V": {"on_each_member's_sign": {"agree": 3, "disagree": 0}, "on_each_pair's_order": {"agree": 3, "disagree": 0}, "mean_difference": -28.1, "mean_absolute_difference_as_percent_of_the_mean_size": 6.9, "mean_absolute_difference_in_changes_between_members_as_percent_of_their_mean_size": 8.1}, "ωB97M(2) against ωB97M-V": {"on_each_member's_sign": {"agree": 3, "disagree": 0}, "on_each_pair's_order": {"agree": 3, "disagree": 0}, "mean_difference": 8.3, "mean_absolute_difference_as_percent_of_the_mean_size": 2.0, "mean_absolute_difference_in_changes_between_members_as_percent_of_their_mean_size": 6.4}, "CCSD(T) against ωB97M-V": {"on_each_member's_sign": {"agree": 3, "disagree": 0}, "on_each_pair's_order": {"agree": 3, "disagree": 0}, "mean_difference": 11.6, "mean_absolute_difference_as_percent_of_the_mean_size": 2.8, "mean_absolute_difference_in_changes_between_members_as_percent_of_their_mean_size": 7.6}}}, {"quantity": "the length of the bond that breaks, in Å", "methods_and_checks": ["Relaxed in PBE0-D3(BJ), in the DFT code. On 33 measured gas-phase bond lengths, PBE0-D3(BJ) is off by a mean of 0.009 Å (0.5%), and passes the marks that were set beforehand."], "members": [{"member": "SiMe2(OMe)2", "PBE0-D3(BJ)": 1.648}, {"member": "GeMe2(OMe)2", "PBE0-D3(BJ)": 1.78}, {"member": "SnMe2(OMe)2", "PBE0-D3(BJ)": 1.974}]}]}